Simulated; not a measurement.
{"property": "the formation energy and dipole of a step, from a vicinal face", "crystal": "hcp Ru", "terrace": "(10-10)", "step": "the step along [0001]", "vicinal_face": "(4-1-30)", "PBEsol_sizes_ang": {"terraces' width": 9.4, "step's period": 4.24, "step's height": 2.33}, "series": ["The step along [0001] on Ru(10-10), by the terraces' width", "The step along [0001] between (10-10) terraces, on the (4-1-30) faces of hcp crystals, by the crystal"], "method": "Plane-wave PAW DFT in VASP 6.6.1, in r²SCAN+rVV10, PBEsol, RPBE and LDA, with the dataset Ru (made for PBE), a cutoff of 400 eV and 0.3 eV of first-order Methfessel–Paxton smearing, from which the energies are extrapolated to none. In rVV10, b is 11.95. PBEsol relaxed the atoms, keeping their symmetry, until no force passed 0.010 eV/Å, with rough real-space projectors and 21 k-points in the whole zone. Each method's energy is a single point on that structure, stretched to the method's own bulk lattice, on 96 k-points in PBEsol and as dense a mesh in the others. Each slab's energy includes a small correction for the truncation of its Ewald sum. The runs have no spin. There is no spin–orbit, zero-point or thermal term. No reconstruction was tried, though some real faces and edges have one.", "definitions": "A vicinal face is a regular staircase of terraces and steps, each one layer high. The step's energy is the face's energy less that of its terraces, for each period or length of step, so it includes the steps' interaction at this spacing. The terraces' part is read from a straight line through the energies of relaxed flat slabs of 3 to 11 layers, whose single points have 936 k-points, at as many Ru atoms for the area projected on the terrace. That fit, and the mean that gives the terrace's work function, weight the thicker slabs more. A layer is a close pair of atomic planes, and the terrace ends in a whole pair. The edge can end at different rows of atoms, and 2 such endings are given, from the lowest in PBEsol up. The dipole is the fall in the work function from the flat terrace's, times the face's area for each period of step and the vacuum's permittivity, and is positive with its positive end outward. Each slab was cut from the bulk crystal with a centre of inversion, so that its two faces are alike, and no atom is held. Lengths are in Å, and atoms are listed from the outermost in. Neighbours are those within 3.15 Å as cut. An atom's move and the mean change in its distances to them are from the slab as cut. Its d centre is the mean energy of its filled d states, relative to the Fermi level.", "known_errors": "This method missed our check against 13 measured step energies, some of which are free energies at high temperature. r²SCAN+rVV10's median error was 17% (PBEsol 11%, LDA 14%, RPBE 41%), within our mark of 20%, but only 61% of clearly different pairs came in the right order, where we asked for 80%. Its eight values on Cu, Ag, Pt and Pb were all within 20%, and two on TiN(100) within 31%. On Nb(110) it was five times the measured value, whose surface probably held oxygen. Its dipoles were 28% under the measured one on Cu(111), and 76% under on Pt(111). In PBEsol tests, steps' energies on Cu(111), Cu(100), Ru(0001), Mo(110) and Ir(111) stayed within ±1.5% in slabs 16 to 24 Å thick. Al's were up to 17% higher at 18 Å than at 24 Å with a denser k-mesh and wider smearing, and their dipoles were up to 3.5 times as large, or of the other sign. From 24 to 36 Å, four of Al's then stayed within ±3%, though their dipoles still moved by 10 to 28%. One on Ir(110) varied by ±9% from 18 to 30 Å, one on Pb(100) by ±10% from 18 to 24 Å, and one on Pb(111) by ±13% from 18 to 36 Å. On wide terraces of Cu and Ag, a k-mesh 1.7 times as dense each way moved them by 1 to 3%. Relaxing in each method moved those on Cu, Ru, Mo and TiN(100) by at most 0.5%. None of 13 steps found a lower structure when shaken in a cell twice as long.", "endings": [{"ending": "the first, in which the atom with fewest neighbours is Ru, with 7", "step_energy_meV_per_period": {"r²SCAN+rVV10": 1109, "PBEsol": 1090, "RPBE": 919, "LDA": 1137}, "step_energy_meV_per_ang": {"r²SCAN+rVV10": 260.6, "PBEsol": 257.3, "RPBE": 213.7, "LDA": 269.5}, "agreement": "The methods agree on its sign, and their range is 21% of their mean.", "changes_in_PBEsol's_energy_per_period_in_numerical_checks": {"a slab about 13 Å thick in place of 18": "-3 meV (0%)", "a k-mesh about 1.25 times as coarse each way": "+4 meV (0%)", "the two flat slabs of the nearest thicknesses in place of the line through all": "+13 meV (1%)"}, "trial_with_spin": "In r²SCAN+rVV10, on the relaxation's k-mesh and begun with 1 μB on each transition-metal atom, the thinner slab kept up to 1.09 μB on an atom, and changed in energy by -116 meV for each period of step, with its terrace and all that lies beneath.", "vicinal_face's_surface_energy_J_per_m2": {"r²SCAN+rVV10": 3.872, "PBEsol": 3.727, "RPBE": 2.982, "LDA": 3.913}, "vicinal_face's_work_function_eV": {"r²SCAN+rVV10": 4.65, "PBEsol": 4.68, "RPBE": 4.4, "LDA": 4.93}, "step_dipole_debye_per_period": {"r²SCAN+rVV10": 0.23, "PBEsol": 0.227, "RPBE": 0.218, "LDA": 0.222}, "change_in_PBEsol's_dipole_on_the_thinner_slab": "-0.016 debye (7%)", "in_PBEsol": {"missing_neighbours_per_period_beyond_the_terraces'": 3.0, "estimate_from_the_terrace's_energy_and_square_roots_of_neighbour_counts_meV_per_period": 1354, "fall_in_the_step's_energy_by_relaxation_meV_per_period": 67, "slab": {"face": "(4-1-30)", "atoms": {"Ru": 54}, "thickness_in_the_terrace's_layers": 7.7, "cell_ang": [[4.235, 0.0, 0.0], [0.0, 9.687, 0.0], [0.0, 0.0, 29.2]], "upper_face's_atoms_that_lack_neighbours": ["Ru at 3.18 8.90 23.05; 7 neighbours; moved by +0.00 -0.04 -0.15; bonds -2.2%; d centre -2.56 eV", "Ru at 1.06 0.78 22.68; 7 neighbours; moved by +0.00 +0.03 -0.10; bonds -1.4%; d centre -2.45 eV", "Ru at 3.18 6.39 22.45; 8 neighbours; moved by +0.00 +0.06 -0.11; bonds -2.0%; d centre -2.73 eV", "Ru at 1.06 7.84 22.12; 10 neighbours; moved by +0.00 +0.02 -0.01; bonds -1.1%; d centre -3.13 eV", "Ru at 3.18 3.75 21.86; 8 neighbours; moved by +0.00 +0.03 -0.05; bonds -0.8%; d centre -2.60 eV", "Ru at 1.06 5.22 21.49; 10 neighbours; moved by +0.00 +0.00 +0.00; bonds -0.3%; d centre -2.99 eV", "Ru at 3.18 1.15 21.28; 11 neighbours; moved by +0.00 +0.03 +0.01; bonds -0.7%; d centre -3.26 eV", "Ru at 1.06 2.59 20.84; 11 neighbours; moved by +0.00 -0.02 +0.00; bonds -0.7%; d centre -3.20 eV"]}}}, {"ending": "the second, in which the atom with fewest neighbours is Ru, with 5", "step_energy_meV_per_period": {"r²SCAN+rVV10": 1102, "PBEsol": 1152, "RPBE": 910, "LDA": 1207}, "step_energy_meV_per_ang": {"r²SCAN+rVV10": 259.0, "PBEsol": 272.0, "RPBE": 211.7, "LDA": 286.0}, "agreement": "The methods agree on its sign, and their range is 27% of their mean.", "changes_in_PBEsol's_energy_per_period_in_numerical_checks": {"a slab about 13 Å thick in place of 18": "+6 meV (1%)", "a k-mesh about 1.25 times as coarse each way": "+5 meV (0%)", "the two flat slabs of the nearest thicknesses in place of the line through all": "+13 meV (1%)"}, "trial_with_spin": "In r²SCAN+rVV10, on the relaxation's k-mesh and begun with 1 μB on each transition-metal atom, the thinner slab kept up to 0.67 μB on an atom, and changed in energy by -42 meV for each period of step, with its terrace and all that lies beneath.", "vicinal_face's_surface_energy_J_per_m2": {"r²SCAN+rVV10": 3.87, "PBEsol": 3.751, "RPBE": 2.979, "LDA": 3.941}, "vicinal_face's_work_function_eV": {"r²SCAN+rVV10": 4.48, "PBEsol": 4.52, "RPBE": 4.25, "LDA": 4.77}, "step_dipole_debye_per_period": {"r²SCAN+rVV10": 0.416, "PBEsol": 0.406, "RPBE": 0.39, "LDA": 0.394}, "change_in_PBEsol's_dipole_on_the_thinner_slab": "-0.020 debye (5%)", "in_PBEsol": {"missing_neighbours_per_period_beyond_the_terraces'": 5.0, "estimate_from_the_terrace's_energy_and_square_roots_of_neighbour_counts_meV_per_period": 2312, "fall_in_the_step's_energy_by_relaxation_meV_per_period": 373, "slab": {"face": "(4-1-30)", "atoms": {"Ru": 54}, "thickness_in_the_terrace's_layers": 7.7, "cell_ang": [[4.235, 0.0, 0.0], [0.0, 9.687, 0.0], [0.0, 0.0, 29.9]], "upper_face's_atoms_that_lack_neighbours": ["Ru at 3.18 0.66 23.57; 5 neighbours; moved by +0.00 +0.11 -0.31; bonds -4.4%; d centre -2.50 eV", "Ru at 3.18 7.64 23.11; 8 neighbours; moved by +0.00 +0.00 -0.12; bonds -1.3%; d centre -2.63 eV", "Ru at 1.06 9.17 22.74; 9 neighbours; moved by +0.00 +0.04 -0.06; bonds -0.9%; d centre -2.92 eV", "Ru at 3.18 5.06 22.47; 8 neighbours; moved by +0.00 +0.03 -0.11; bonds -1.3%; d centre -2.66 eV", "Ru at 1.06 6.55 22.16; 10 neighbours; moved by +0.00 +0.03 +0.01; bonds -0.6%; d centre -3.05 eV", "Ru at 3.18 2.39 22.00; 9 neighbours; moved by +0.00 -0.03 +0.05; bonds -0.6%; d centre -2.96 eV", "Ru at 1.06 3.88 21.51; 10 neighbours; moved by +0.00 -0.03 +0.00; bonds -0.1%; d centre -2.96 eV", "Ru at 1.06 1.30 20.87; 11 neighbours; moved by +0.00 -0.01 +0.00; bonds +0.0%; d centre -3.13 eV"]}}}], "terrace's_surface_energy_J_per_m2": {"r²SCAN+rVV10": 3.547, "PBEsol": 3.401, "RPBE": 2.714, "LDA": 3.57}, "terrace's_work_function_eV": {"r²SCAN+rVV10": 4.86, "PBEsol": 4.89, "RPBE": 4.6, "LDA": 5.14}, "bulk_lattices_ang": {"r²SCAN+rVV10": {"a": 2.701, "c": 4.253}, "PBEsol": {"a": 2.687, "c": 4.235}, "RPBE": {"a": 2.728, "c": 4.299}, "LDA": {"a": 2.675, "c": 4.219}}, "doubts": ["Some of these results are doubtful; see the notes after them."], "notes_on_the_results": {"doubts": ["Of the first ending: In r²SCAN+rVV10, spin lowers the thinner slab by 116 meV for each period of step, so that method's values, which are without spin, aren't of its lowest state. The other methods weren't tried with spin.", "Of the second ending: In r²SCAN+rVV10, spin lowers the thinner slab by 42 meV for each period of step, so that method's values, which are without spin, aren't of its lowest state. The other methods weren't tried with spin."]}, "run_times": ["r²SCAN+rVV10 fit of a bulk lattice, in VASP (2 atoms): 517 s on 16 vCPUs (AMD EPYC).", "PBEsol fit of a bulk lattice, in VASP (2 atoms): 189 s on 16 vCPUs (AMD EPYC).", "RPBE fit of a bulk lattice, in VASP (2 atoms): 158 s on 16 vCPUs (AMD EPYC).", "LDA fit of a bulk lattice, in VASP (2 atoms): 156 s on 16 vCPUs (AMD EPYC).", "PBEsol relaxation of a slab, in VASP, 4 runs (40 to 54 atoms): 391 to 1,039 s each on 32 vCPUs (AMD EPYC).", "r²SCAN+rVV10 single point of a slab, in VASP, 6 runs (40 to 54 atoms): 223 to 3,002 s each on 32 vCPUs (AMD EPYC, Intel Xeon).", "PBEsol relaxation of a slab, in VASP, 9 runs (6 to 22 atoms): 118 to 2,044 s each on 16 vCPUs (AMD EPYC).", "r²SCAN+rVV10 single point of a slab, in VASP, 10 runs (6 to 22 atoms): 317 to 4,552 s each on 16 vCPUs (AMD EPYC, Intel Xeon).", "PBEsol single point of a slab, in VASP, 6 runs (40 to 54 atoms): 819 to 1,596 s each on 32 vCPUs (AMD EPYC, Intel Xeon).", "PBEsol single point of a slab, in VASP, 9 runs (6 to 22 atoms): 111 to 2,031 s each on 16 vCPUs (AMD EPYC, Intel Xeon).", "RPBE single point of a slab, in VASP, 2 runs (54 atoms): 1,516 to 1,621 s each on 32 vCPUs (AMD EPYC, Intel Xeon).", "RPBE single point of a slab, in VASP, 9 runs (6 to 22 atoms): 86 to 2,739 s each on 16 vCPUs (AMD EPYC).", "LDA single point of a slab, in VASP, 2 runs (54 atoms): 1,675 to 2,179 s each on 32 vCPUs (AMD EPYC).", "LDA single point of a slab, in VASP, 9 runs (6 to 22 atoms): 124 to 2,633 s each on 16 vCPUs (AMD EPYC, Intel Xeon)."]}